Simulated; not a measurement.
{"formula": "PuNbO4", "space_group": "C2/c", "property": "magnetic ordering temperature, exchange couplings and magnons", "method": {"name": "r²SCAN+U (U = 1 eV on Pu) fit to collinear orders' energies, with a classical Monte Carlo", "program": "The DFT code and UppASD 6.0.2", "known_error": "Our tests had too few crystals with such spins to give its error."}, "notes": ["The couplings are from the energies of collinear orders, with the relaxed crystal held. 19 runs were made, in cells of up to 24 atoms. The k-meshes have 30 to 60 points.", "The Curie–Weiss temperature is much rougher than an ordering temperature, and can have the wrong sign where couplings compete.", "With the same couplings, quantum spins S would have mean-field and Curie–Weiss temperatures (S + 1)/S times as large as these classical ones.", "With a U the couplings and magnons may still be too strong. Classical spins order too low, which can hide that in the temperature.", "The remaining notes are on the crystal's structure and ground state.", "With spin–orbit coupling a gap in r²SCAN+U is usually too narrow, so it needn't be nearer the real one than the gap without.", "r²SCAN+U can choose the wrong magnetic order, or give one to a crystal that really has none."], "caution": "The crystal's structure or ground state is in some doubt; see the notes after the results.", "structure": {"cell": {"a": 7.257, "b": 11.282, "c": 5.162, "beta": 131.18}, "sites": [["Pu", "4e", 0, 0.1307, 0.25], ["Nb", "4e", 0, 0.6042, 0.25], ["O", "8f", 0.1516, 0.2918, 0.6611], ["O", "8f", 0.2377, 0.4688, 0.1936]], "relaxed_in": "r²SCAN+U (U = 1 eV on Pu)", "starting_structure": "a calculated one, made by putting other elements into a structure from the Materials Project or the Crystallography Open Database and relaxing it with the learned potential PET-OMat"}, "values": {"neel_temperature_K": null}, "ground_state": {"method": "r²SCAN+U", "program": "dft", "energy_above_hull_meV_per_atom": 0, "magnetic_order": "antiferromagnetic"}, "notes_on_the_results": {"notes": ["Because of the f moments of Pu, none of the figures below is given as a value.", "They are fitted to E = −Σ J e·e over pairs of unit vectors, so a positive J favours parallel spins. There are 9 couplings, out to 7.3 Å, which take in those of longer bonds. The fit has no separate term for 2 bonds within that reach, the shortest at 6.58 Å, so their couplings are either missing or taken in by others. The fit misses the energies by 0.01 meV per spin, where those energies span 4.5 meV per spin. The spins are Pu 5.0 μB, by the orders' net moments. Spin–orbit coupling is left out, and the functional describes the f moments of Pu badly, so what follows may be far from the truth.", "The chief couplings in meV, each with the first atom's number of such neighbours and how their spins lie: Pu–Pu −1.00 (2 at 3.84 Å, opposed), −1.24 (2 at 3.92 Å, opposed), +0.09 (2 at 5.16 Å, parallel), −0.06 (2 at 5.48 Å, parallel), +0.04 (2 at 6.28 Å, opposed), −0.02 (2 at 6.59 Å, opposed), +0.03 (4 at 6.71 Å, parallel), −0.02 (4 at 6.85 Å, parallel), +0.02 (2 at 7.26 Å, parallel).", "All of one atom's couplings add up to: Pu +4.62 meV. In such a sum each counts as positive where it favours this order. In the model, parallel spins lie 4.5 meV per spin above this order, with the structure held.", "In the model this order is stable against every small turn, so no spiral, canting or other order lies lower.", "In a classical Monte Carlo (UppASD) it orders at 11 K, against 18 K in mean field. The Curie–Weiss temperature is −17 K for these classical spins.", "Magnons, by UppASD's linear spin-wave theory without anisotropy: their band is 1.9 meV wide, and long waves travel at 0.78 km/s in the fastest direction and 0.48 in the slowest.", "The remaining notes are on the crystal's structure and ground state.", "The ground state's moments on plutonium are the spins alone, without the orbital moments that spin–orbit coupling brings. The real moments on plutonium, and their order, may be quite different, or they may vanish."]}, "run_times": {"this_property": ["r²SCAN+U single point, 7 runs (spin-polarised): from 63 s to 4.2 min (both of those: 24 atoms, 30 k-points) on 4 vCPUs, summing to 15 min.", "r²SCAN+U single point, 12 runs (24 atoms, spin-polarised): from 25 s to 5.0 min (both of those: 32 k-points) on 16 vCPUs, summing to 18 min.", "UppASD, classical Heisenberg Monte Carlo temperature scan with the model's ground state and spin waves (2 spins and 22 couplings per cell, supercells of some thousands of spins): 18 s on 16 vCPUs (AMD EPYC).", "Together these used 6.0 vCPU-hours."]}}